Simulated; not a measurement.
{"formula": "LaSF", "space_group": "P6_3/mmc", "property": "Bader charges", "method": {"name": "r²SCAN, with Bader's analysis of the density", "program": "our DFT code", "known_error": "In our tests on over 100 crystals, our DFT code's and VASP's mean charges of an element differed by 0.01 e in the median, and by about 0.3 e at most, in perchlorates, where our DFT code's match a calculation with all the electrons."}, "notes": ["Sites are numbered by element in the order of the structure's list, and are given only where an element's atoms differ by 0.05 e or more.", "A Bader charge is not an oxidation state: in a salt it's usually smaller, and in an alloy it also counts how the atoms share the space.", "Our own script averages the atoms' charges, and gives any maximum of the density on a bond between two like atoms of a non-metal or metalloid to those atoms.", "The remaining notes are on the crystal's structure and ground state.", "The gap in r²SCAN is typically 20 to 30% too narrow, by our tests."], "caution": "The crystal's structure or ground state is in some doubt; see the notes after the results.", "structure": {"cell": {"a": 4.308, "c": 17.547}, "sites": [["La", "2a", 0, 0, 0], ["La", "2c", "1/3", "2/3", 0.25], ["S", "4f", "1/3", "2/3", 0.0841], ["F", "2b", 0, 0, 0.25], ["F", "2d", "1/3", "2/3", 0.75]], "relaxed_in": "r²SCAN", "starting_structure": "a calculated one from the Alexandria database"}, "values": {"mean_charges_e": {"La": 2.12, "S": -1.31, "F": -0.81}, "charges_of_unlike_sites_e": {"La1": 1.96, "La2": 2.29}, "mean_basin_volumes_Å3": {"La": 20.3, "S": 35.3, "F": 14.9}}, "ground_state": {"method": "r²SCAN", "program": "our DFT code", "energy_above_hull_meV_per_atom": 107, "magnetic_order": "none"}, "notes_on_the_results": {"notes": ["The remaining notes are on the crystal's structure and ground state.", "The crystal lies 107 meV per atom above another structure of this formula, a measured one (COD 1521890) in space group P4/nmm."]}, "run_times": {"this_property": ["Our DFT code, r²SCAN single point with Bader charges (12 atoms, 243 k-points): 9 s on 4 vCPUs (AMD EPYC)."]}}